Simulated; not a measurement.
{"step": "SiClI2* → SiClI* + I*", "face": "NiSi(010)", "about": "Part of a network of reactions for the thermal atomic layer deposition of NiSi on itself. The slab was cut from the crystal at rev-vdW-DF2's lattice (a = 5.156, b = 3.364, c = 5.600 Å), and is 6.7 Å thick, with its lowest 40% of atoms held and Ni and Si outermost. In rev-vdW-DF2 its surface energy is 16% above that of the lowest face that was tried, (111), at chemical potentials midway between those of the film's equilibria with its two neighbouring solids. In rev-vdW-DF2's tests of this slab with Cl, CO and an adatom, a finer k-mesh than the energies' moved an energy of adsorption by up to 0.01 eV (0.9%), a wider cell (where the site was the same) by 0.05 eV (3.9%), and more held layers by 0.03 eV (2.3%), where the percentages are of those energies' mean size. Large adsorbates in the wide cell also shift the top atoms sideways, by up to 0.5 Å, which those tests don't cover. ", "method": "Plane-wave PAW DFT in our DFT code. rev-vdW-DF2 made the structures and vibrations, from starts that learned potentials proposed, and r²SCAN+rVV10, optB88-vdW and RPBE are single points on those structures. optB88-vdW is close kin to rev-vdW-DF2, so their agreement shows little, and RPBE has no dispersion, so it binds large fragments too weakly. A star marks what is adsorbed. Each fragment is alone in its cell on a clean face, where a film that grows is crowded and rough. Energies are electronic, with no zero-point energy unless they say so. The slab is Ni40Si40, with its lowest 32 atoms held, in a cell of 1.16 nm² by 22.5 Å, with a dipole correction. Its k-mesh is 2×2 shifted for structures and 3×3 shifted for energies, which are extrapolated from a Gaussian smearing of 0.2 eV. Each energy had a search for lower electronic states. rev-vdW-DF2's also tested for a magnet, and the other methods have spin only where it found one. Wavenumbers are with the slab held still, so by the reduced mass the stretch of a bond to one of its atoms is too low, by up to about half where that atom is much the lighter. Reactants and products are each at their lowest found, and apart, from runs that aren't among those timed here. Atoms count as bonded within 1.22 times the sum of their covalent radii plus 0.1 Å, and hollows of different stacking aren't told apart.", "search": "The learned potential PET-MAD began 18 scans and 40 guesses with the bonds half made, and refined the lowest, which it also tried at 24 other places. Another learned potential climbed from 32 copies of the lowest tops. DFT tried 4 of the lowest paths, and a lower one may exist. Moves between sites and conformers are taken to be faster than the step. One calculator jumped between all these structures, which is the likely cause of any warning on its trajectory's energy.", "known_errors": ["Against 15 barriers of small molecules on Ru, Rh, Ir and NiAl, derived from measurements (three are those of functionals that match molecular beams, one of them RPBE), the mean absolute error was 0.41 eV (46% of the mean size) in rev-vdW-DF2, 0.50 (55%) in r²SCAN+rVV10, 0.35 (39%) in optB88-vdW and 0.16 (18%) in RPBE. On average rev-vdW-DF2 put the 7 from the gas 0.56 eV (77%) too low, the 5 splittings on the surface 0.29 eV (31%) too low and the 3 recombinations 0.28 eV (22%) too high. In rev-vdW-DF2, 29 differences between them of over 0.2 eV (0.87 on average) were 58% off, and 86% had the right sign. So rev-vdW-DF2 missed our pass mark (0.2 eV and 25%, with differences under 50% off and 85% right in sign). RPBE met it. Trends between faces are barely tested. No measured case had a halogen, a precursor or a large ligand, or was on Mo or a silicide.", "A random 162 steps were searched again on PET-MAD alone, about three times as hard and from another seed. In rev-vdW-DF2 its top was over 0.1 eV lower (about 14% of a typical barrier) in 24, and that much higher in 11. Only 10 of the lower ones were converged saddles that lead to the products, and those were at most 0.5 eV lower.", "As a test of the program alone, VASP made r²SCAN+rVV10 single points on the same structures for 1099 steps of smaller fragments without spin. Its barriers differed from our DFT code's by a mean 0.004 eV (0.6% of their mean size), and by at most 0.03."], "outcome": "The top is a saddle that was converged on DFT's forces, with a negative curvature along its mode. DFT relaxations from its two sides gave the structures before and after it. Those could stop at 0.05 eV/Å, so either may be a shelf and no true minimum.", "top_above_the_reactants_eV": {"rev-vdW-DF2": 0.05, "r²SCAN+rVV10": 0.2, "optB88-vdW": 0.1, "RPBE": 0.43, "range": "0.38 eV, 195% of their mean size (0.15 eV without RPBE)"}, "reaction_energy_eV": {"rev-vdW-DF2": -0.91, "r²SCAN+rVV10": -1.07, "optB88-vdW": -0.83, "RPBE": -0.87, "range": "0.24 eV, 26% of their mean size (0.24 eV without RPBE)", "signs": "agree"}, "rates": {"about": "By transition-state theory, at kT/h over the highest in free energy of the top and the two sides, with no tunnelling, diffusion or count of equivalent paths. Where two fragments meet, a constant is per site, and is to be multiplied by both coverages. The adsorbate's atoms vibrate harmonically on a rigid slab, with imaginary modes and those under 50 cm⁻¹ raised to that, which understates the entropy of what is loosely bound.", "°C": [200, 300, 400], "forward": {"rev-vdW-DF2_zero_point_change_to_the_top_eV": -0.03, "rev-vdW-DF2_prefactor_over_the_top_at_300_°C_per_s": "2.1e+12", "log10_rate_constant_per_s": {"rev-vdW-DF2": [12.0, 12.1, 12.1], "r²SCAN+rVV10": [10.4, 10.8, 11.0], "optB88-vdW": [11.5, 11.7, 11.8], "RPBE": [8.0, 8.8, 9.4], "range": [4.0, 3.3, 2.7], "range_without_RPBE": [1.6, 1.3, 1.1]}}, "backward": {"rev-vdW-DF2_zero_point_change_to_the_top_eV": -0.02, "rev-vdW-DF2_prefactor_over_the_top_at_300_°C_per_s": "1.8e+12", "log10_rate_constant_per_s": {"rev-vdW-DF2": [2.3, 4.0, 5.3], "r²SCAN+rVV10": [-1.1, 1.3, 2.9], "optB88-vdW": [2.6, 4.3, 5.5], "RPBE": [-1.4, 1.0, 2.7], "range": [4.0, 3.3, 2.8], "range_without_RPBE": [3.7, 3.0, 2.6]}}}, "in_rev-vdW-DF2": {"apart": {"SiClI2*": "Si to 1 Si; I to 1 Ni (×2)", "SiClI*": "Si to 2 Si; I to 1 Ni", "I*": "I to 1 Ni and 2 Si"}, "along_the_path": {"before": {"eV_against_the_top_on_the_structures_mesh": -0.02, "parting_Si2–I3_Å": 2.88, "bonded": "Cl to 1 Ni; Si to 1 Si; I to 1 Ni; I to 1 Ni and 2 Si"}, "top": {"eV_against_the_top_on_the_structures_mesh": 0.0, "parting_Si2–I3_Å": 3.15, "bonded": "Cl to 1 Ni; Si to 1 Si; I to 1 Ni; I to 1 Ni and 1 Si"}, "after": {"eV_against_the_top_on_the_structures_mesh": -0.03, "parting_Si2–I3_Å": 3.58, "bonded": "Cl to 1 Ni; Si to 1 Si; I to 2 Ni; I to 1 Ni and 1 Si"}}, "at_the_top": {"bonds_to_the_slab_Å": {"Cl1–Ni(s)": [2.38], "Si2–Si(s)": [2.42], "I3–Ni(s)": [2.61], "I4–Si(s)": [2.77], "I4–Ni(s)": [2.89]}, "own_bonds_Å": {"Cl1–Si2": 2.25, "Si2–I4": 2.86}, "bader_charge_e": -0.55, "bader_charges_e": {"Cl1": -0.67, "Si2": 0.68, "I3": -0.28, "I4": -0.28}, "work_function_eV": {"clean": 5.01, "with_it": 4.92}, "d_band_centre_of_the_bonded_atoms_when_clean_eV": -1.77, "largest_move_of_a_slab_atom_Å": 0.25, "wavenumbers_cm-1": "13i 41 42 66 80 86 95 113 156 165 264 316", "structure_Å": "Cl1 0.00 0.00 2.26; Si2 2.24 0.06 2.41; I3 3.36 2.99 2.17; I4 2.39 -2.78 2.12; Ni(s) -0.77 -0.67 0.11; Si(s) 2.87 0.19 0.08; Ni(s) 4.42 1.91 0.03; Si(s) 0.73 -2.41 -0.07; Ni(s) 4.28 -3.28 0.00"}}, "run_times": ["a search for a fragment's poses with the learned potential PET-MAD (84 atoms): 557 s on 16 vCPUs (AMD EPYC).", "a search for a step's saddles with the learned potential PET-MAD (84 atoms): 1,156 s on 16 vCPUs (Intel Xeon).", "rev-vdW-DF2 search for a saddle and its ends in our DFT code, with the learned potential PET-MAD choosing the steps, 2 runs (84 atoms): 392 to 589 s each on 16 vCPUs (AMD EPYC, Intel Xeon).", "rev-vdW-DF2 relaxation of a slab in our DFT code (80 atoms): 40 s on 16 vCPUs (Intel Xeon).", "rev-vdW-DF2 single point on a slab in our DFT code, with a search for lower electronic states, 3 runs (80 to 84 atoms): 25 to 773 s each on 16 vCPUs (AMD EPYC, Intel Xeon).", "r²SCAN+rVV10 single point on a slab in our DFT code, with a search for lower electronic states, 2 runs (80 to 84 atoms): 112 to 243 s each on 16 vCPUs (AMD EPYC, Intel Xeon).", "optB88-vdW single point on a slab in our DFT code, with a search for lower electronic states, 2 runs (80 to 84 atoms): 48 to 128 s each on 16 vCPUs (Intel Xeon).", "RPBE single point on a slab in our DFT code, with a search for lower electronic states, 2 runs (80 to 84 atoms): 28 to 31 s each on 16 vCPUs (AMD EPYC).", "searches for saddles and their ends with a learned potential, and not DFT (84 atoms): 25 s on one shared H100.", "rev-vdW-DF2 force constants of an adsorbate by finite differences in our DFT code (84 atoms): 298 s on 16 vCPUs (Intel Xeon)."]}